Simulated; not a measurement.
{"formula": "PdCu5", "space_group": "C2/m", "property": "relaxed structure and formation energy", "method": {"name": "r²SCAN", "program": "dft", "known_error": "On alloys and other crystals with few anions or none in our tests, it missed measured formation enthalpies by 0.05 eV per atom and volumes by 1.5% on average. Its competing phases and elements may have used any of our builds. Put on one zero, their energies agreed within 0.13 meV per atom in nine of ten, but about one magnetic run in fifty ended in another state."}, "notes": ["A learned potential took the relaxation's first steps, and DFT finished it. No distortion of lower symmetry was looked for, except any that an order of spins or orbitals brings, so the crystal may be unstable against one.", "The hull is built from a list of measured and predicted phases of these elements, in the same method. Most of those were relaxed by a learned potential and then loosely by DFT, which in a few left the potential's cell as it was.", "In our tests the cohesive energies of 22 transition metals missed by 0.4 eV per atom on average, and a compound carries its elements' errors in proportion.", "The states at the Fermi level are averaged over about 0.1 eV.", "A label such as Cu1 counts that element's sites, in the structure's order.", "The formation energy is relative to fcc Pd (ferromagnetic in r²SCAN, unlike the real metal; the moments lower that metal by about 10 meV per Pd atom) and fcc Cu."], "structure": {"cell": {"a": 8.109, "b": 3.639, "c": 5.169, "beta": 108.13}, "sites": [["Pd", "2a", 0, 0, 0], ["Cu", "2c", 0, 0, 0.5], ["Cu", "4i", 0.3286, 0, 0.6596], ["Cu", "4i", 0.3345, 0, 0.1747]], "relaxed_in": "r²SCAN", "before_relaxation": {"source": "a calculated one from the Alexandria database", "space_group": "C2/m", "cell": {"a": 8.212, "b": 3.761, "c": 5.154, "beta": 108.63}, "sites": [["Pd", "2a", 0, 0, 0], ["Cu", "2c", 0, 0, 0.5], ["Cu", "4i", 0.3285, 0, 0.6612], ["Cu", "4i", 0.3358, 0, 0.1741]]}}, "values": {"formation_energy_eV_per_atom": -0.062, "energy_above_hull_meV_per_atom": 6, "cohesive_energy_eV_per_atom": 3.99, "band_gap_eV": 0.0, "states_at_fermi_level_per_eV_per_atom": 0.3, "unenhanced_sommerfeld_coefficient_mJ_per_K2_per_mol_of_atoms": 0.7, "density_g_per_cm3": 9.72, "volume_Å3_per_atom": 12.08, "magnetic_order": "none", "dimensions_of_bonding": 3, "is_polar": false, "nearest_neighbours_Å": {"Cu–Cu": 2.52, "Pd–Cu": 2.58}, "neighbours": {"Pd": "12 Cu (8 at 2.58 and 4 at 2.61 Å) [cuboctahedron]", "Cu1": "10 Cu (2 at 2.53, 4 at 2.56 and 4 at 2.58 Å) and 2 Pd at 2.58 Å [cuboctahedron]", "Cu2": "10 Cu at 2.52 to 2.65 Å and 2 Pd at 2.61 Å [cuboctahedron]", "Cu3": "9 Cu at 2.52 to 2.65 Å and 3 Pd at 2.58 Å [cuboctahedron]"}, "shortest_distances_of_other_pairs_Å": {"Pd–Pd": 3.64}, "lowest_mixture_of_other_formulas": [{"formula": "PdCu3", "space_group": "P4/mmm", "share_of_atoms": 0.667, "formation_energy_eV_per_atom": -0.102, "structure_is_from": "the Materials Project"}, {"formula": "Cu", "share_of_atoms": 0.333}], "energy_above_that_mixture_meV_per_atom": 6}, "notes_on_the_results": {"notes": ["Another structure of this formula, one from Alexandria in space group Cmmm, is level with the crystal, and has nearly the same volume.", "No lower state came from starting with parallel or opposed spins."]}, "run_times": {"relaxation_and_ground_state": ["The learned potential PET-MAD, first guess at the structure, which DFT may not use (6 atoms): 16 s on 4 vCPUs (AMD EPYC).", "r²SCAN single point, 8 runs (6 atoms): from 8 s (576 k-points, light settings) to 23 s (1,280 k-points) on 4 vCPUs (AMD EPYC), summing to 1.8 min.", "r²SCAN single point, 4 runs (12 atoms, spin-polarised, light settings): from 9 s (240 k-points) to 29 s (288 k-points) on 16 vCPUs (AMD EPYC), summing to 62 s.", "r²SCAN relaxation, 2 runs (6 atoms, 6 steps): 9 s (525 k-points) and 13 s (1,280 k-points) on 16 vCPUs (AMD EPYC).", "r²SCAN single point with band energies (6 atoms, 672 k-points, bands at 873 k-points): 13 s on 16 vCPUs (AMD EPYC).", "Together these used 34 vCPU-minutes."]}}